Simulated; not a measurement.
{"formula": "Zr3NiPd3As4", "space_group": "Pm", "property": "orbital make-up of the electronic states", "method": {"name": "r²SCAN, with Löwdin's projections of the states", "program": "our DFT code", "known_error": "In our tests on 61 crystals, our DFT code and VASP agreed within 0.05 eV on a centre and 1 point on a share nine times in ten, but another choice of orbitals often changes a share by 10 to 60% of itself, and typically moves a centre by 0.1 eV, or by 0.3 for an early metal's d and 0.7 for a metal's p."}, "notes": ["Our DFT code projects the states on free atoms' orbitals, made orthogonal by Löwdin's method, and our own script averages over energy, so counts and shares are approximate.", "A shell's centre is the mean energy of the middle 80% of its filled states, over all its element's atoms, and its marks are the means around their 10% and 90% points. Its count includes its share of the bonds, so a formally empty shell has one too.", "Energies are from the Fermi level, and states are counted down to −12 eV, or −17 for Zr 4d, As 4s and As 4p. A shell may have gaps between its marks, so its centre is a mean and needn't be a level. Weight in a distant band can pull a mark far out, and the centre too.", "Densities of states are of both spins, and are converged to about 5%, except beside narrow peaks and in dips. Those at the Fermi level are averaged over about 0.1 eV, so beside a steep edge they take in its tail.", "The rest of the states lies in shells that aren't named, such as most elements' outer s, or in no orbital, as between the atoms. Most metals' empty p shells aren't projected on, so their neighbours' counts and shares take in part of that weight."], "values": {"filled_shells": {"Zr 4d": {"electrons_per_atom": 3.1, "centre_eV": -2.92, "lower_mark_eV": -7.6, "upper_mark_eV": -0.7}, "Ni 3d": {"electrons_per_atom": 8.9, "centre_eV": -1.98, "lower_mark_eV": -3.6, "upper_mark_eV": -0.9}, "Pd 4d": {"electrons_per_atom": 9.2, "centre_eV": -3.65, "lower_mark_eV": -5.5, "upper_mark_eV": -1.7}, "As 4s": {"electrons_per_atom": 1.5, "centre_eV": -12.02, "lower_mark_eV": -12.7, "upper_mark_eV": -7.8}, "As 4p": {"electrons_per_atom": 3.7, "centre_eV": -4.09, "lower_mark_eV": -6.2, "upper_mark_eV": -1.2}}, "states_at_the_fermi_level_per_eV_per_atom": 0.11, "mean_states_per_eV_per_atom_in_ranges_from_the_fermi_level": {"−1.5 to 0 eV": 0.6, "−0.3 to 0 eV": 0.14, "0 to 0.3 eV": 0.21, "0 to 1.5 eV": 0.48}, "shares_at_the_fermi_level_percent": {"Zr 4d": 44, "As 4p": 22, "Pd 4d": 17, "Ni 3d": 11, "As 4s": 1, "the rest": 5}, "states_at_the_fermi_level_per_eV_per_atom_of_its_element": {"Zr 4d": 0.18, "Ni 3d": 0.13, "Pd 4d": 0.068, "As 4s": 0.003, "As 4p": 0.066}}, "structure": {"cell": {"a": 6.588, "b": 3.884, "c": 7.646, "beta": 91.48}, "sites": [["Zr", "1a", 0, 0, 0], ["Zr", "1a", 0.4954, 0, 0.1277], ["Zr", "1b", 0.5628, 0.5, 0.5016], ["Ni", "1b", 0.1847, 0.5, 0.2557], ["Pd", "1a", 0.3935, 0, 0.7464], ["Pd", "1a", 0.889, 0, 0.381], ["Pd", "1b", 0.6706, 0.5, 0.8738], ["As", "1a", 0.2742, 0, 0.4258], ["As", "1a", 0.8049, 0, 0.6926], ["As", "1b", 0.2725, 0.5, 0.9448], ["As", "1b", 0.7936, 0.5, 0.1914]], "relaxed_in": "r²SCAN", "starting_structure": "a calculated one from the Open Quantum Materials Database"}, "ground_state": {"method": "r²SCAN", "program": "our DFT code", "energy_above_hull_meV_per_atom": 22, "magnetic_order": "none"}, "notes_on_the_results": {"notes": ["Within 1.5 eV of the Fermi level the density of states, per eV and atom and averaged over about 0.1 eV, is highest (0.85) at −0.70 eV. Within 1.5 eV of the Fermi level it is lowest (0.11) at −0.05 eV."]}, "run_times": {"this_property": ["Our DFT code, r²SCAN single point with density of states (11 atoms, 270 k-points, 1,530-point k-mesh for the density of states): 1.7 min on 16 vCPUs (AMD EPYC)."]}}